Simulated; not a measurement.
{"formula": "Pd3Sb2S2", "space_group": "I2_13", "property": "Mössbauer parameters", "of": {"nucleus": "121Sb"}, "method": {"name": "r²SCAN", "program": "dft", "known_error": "In our tests its isomer shifts missed 16 measured ones by 0.5 mm/s on average, and its quadrupole couplings missed 83 measured ones of various elements, three of them Sb's, by 10% in the median."}, "notes": ["The parameters are for atoms at rest. Velocities are for the γ ray of 37.13 keV. The coupling is eQVzz, for the ground level's tabulated quadrupole moment Q of −543 mb (Stone, IAEA, INDC(NDS)-0833, 2021).", "The isomer shift is against InSb, from the density at the nucleus by a straight line that is fitted to the measured shifts of 16 sites. In our tests that line put InSb itself at +0.47 mm/s, and not at zero. How well it ranks similar crystals hasn't been tested.", "Spin–orbit coupling is left out, which can move the gradients at and beside Sb. In our tests it moved some heavy elements' by next to nothing, and Bi's in Bi₂Se₃ by over half."], "values": {"sites": {"Sb": {"isomer_shift_mm_per_s": -3.45, "quadrupole_coupling_mm_per_s": -6.12, "Vzz_1e21_V_per_m2": 14.0, "asymmetry": 0, "Vzz_axis": "along ⟨111⟩"}}}, "structure": {"cell": {"a": 8.246}, "sites": [["Pd", "12b", 0.2899, 0, 0.25], ["Sb", "8a", 0.0116, 0.0116, 0.0116], ["S", "8a", 0.2819, 0.2819, 0.2819]], "relaxed_in": "r²SCAN", "starting_structure": "a guess, made by putting other elements into another crystal's structure, and relaxing or resizing it with learned potentials"}, "ground_state": {"method": "r²SCAN", "program": "dft", "energy_above_hull_meV_per_atom": 89, "magnetic_order": "none"}, "notes_on_the_results": {"notes": ["By Löwdin's projections, Sb's valence shell holds 1.82 s and 3.02 p electrons, of which the p orbital along the axis of Vzz holds 0.95 electrons, and the two across it 1.03 each on average. These counts move charge from anions to cations, so they compare only between sites with like neighbours, and to about 0.03 electron. In our tests an imbalance of under 0.2 electron followed the gradient poorly. In a few test crystals an s electron was worth about −19 mm/s of shift, and a p electron +1."]}, "run_times": {"this_property": ["r²SCAN single point with electric field gradients (14 atoms, 9×9×9 k-mesh): 13 s on 16 vCPUs (AMD EPYC).", "r²SCAN single point with electric field gradients (14 atoms, 7×7×7 k-mesh): 26 s on 4 vCPUs (Intel Xeon).", "r²SCAN single point (14 atoms, 7×7×7 k-mesh): 43 s on 4 vCPUs (Intel Xeon).", "Together these used 8.1 vCPU-minutes."]}}